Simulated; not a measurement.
{"formula": "ZrCu3Ge2", "space_group": "C2/m", "property": "relaxed structure and formation energy", "method": {"name": "r²SCAN", "program": "dft", "known_error": "On alloys and other crystals with few anions or none in our tests, it missed measured formation enthalpies by 0.05 eV per atom and volumes by 1.5% on average. Its competing phases and elements may have used any of our builds. Put on one zero, their energies agreed within 0.13 meV per atom in nine of ten, but about one magnetic run in fifty ended in another state."}, "notes": ["A learned potential took the relaxation's first steps, and DFT finished it. No distortion of lower symmetry was looked for, except any that an order of spins or orbitals brings, so the crystal may be unstable against one.", "The hull is built from a list of measured and predicted phases of these elements, in the same method. Most of those were relaxed by a learned potential and then loosely by DFT, which in a few left the potential's cell as it was.", "In our tests the cohesive energies of 22 transition metals missed by 0.4 eV per atom on average, and a compound carries its elements' errors in proportion.", "The states at the Fermi level are averaged over about 0.1 eV.", "A label such as Cu1 counts that element's sites, in the structure's order.", "The formation energy is relative to ω-Zr (lower in r²SCAN than its usual form), fcc Cu and diamond Ge.", "Our list of phases has no other structure of this formula, so none was compared."], "values": {"formation_energy_eV_per_atom": -0.278, "energy_above_hull_meV_per_atom": 61, "cohesive_energy_eV_per_atom": 4.47, "band_gap_eV": 0.0, "states_at_fermi_level_per_eV_per_atom": 0.25, "unenhanced_sommerfeld_coefficient_mJ_per_K2_per_mol_of_atoms": 0.58, "density_g_per_cm3": 7.97, "volume_Å3_per_atom": 14.84, "magnetic_order": "none", "dimensions_of_bonding": 3, "is_polar": false, "nearest_neighbours_Å": {"Cu–Ge": 2.32, "Zr–Ge": 2.8}, "neighbours": {"Zr": "7 Ge at 2.80 to 2.97 Å and 8 Cu at 3.12 to 3.35 Å", "Cu1": "3 Ge (2 at 2.37 and 1 at 2.46 Å), 7 Cu at 2.48 to 2.73 Å and 2 Zr at 3.16 and 3.23 Å", "Cu2": "4 Ge (1 at 2.39, 1 at 2.46 and 2 at 2.62 Å), 5 Cu (2 at 2.47, 1 at 2.48 and 2 at 2.71 Å) and 3 Zr (1 at 3.14 and 2 at 3.28 Å)", "Cu3": "3 Ge (1 at 2.32 and 2 at 2.40 Å), 6 Cu at 2.48 to 2.91 Å and 3 Zr (2 at 3.12 and 1 at 3.35 Å) [1 more Ge at 3.27 Å]", "Ge1": "6 Cu (2 at 2.40, 2 at 2.46 and 2 at 2.62 Å) and 3 Zr (2 at 2.80 and 1 at 2.92 Å)", "Ge2": "4 Cu (1 at 2.32, 2 at 2.37 and 1 at 2.39 Å), 1 Ge at 2.38 Å and 4 Zr (2 at 2.93 and 2 at 2.97 Å)"}, "shortest_distances_of_other_pairs_Å": {"Zr–Zr": 3.8}, "lowest_mixture_of_other_formulas": [{"formula": "ZrCuGe2", "space_group": "P4/nmm", "share_of_atoms": 0.667, "formation_energy_eV_per_atom": -0.508, "structure_is_from": "the Materials Project"}, {"formula": "Cu", "share_of_atoms": 0.333}], "energy_above_that_mixture_meV_per_atom": 61}, "structure": {"cell": {"a": 14.483, "b": 3.853, "c": 7.151, "beta": 116.81}, "sites": [["Zr", "4i", 0.142, 0, 0.0614], ["Cu", "4i", 0.0472, 0, 0.3922], ["Cu", "4i", 0.3087, 0, 0.5326], ["Cu", "4i", 0.4009, 0, 0.3129], ["Ge", "4i", 0.2058, 0, 0.7278], ["Ge", "4i", 0.4787, 0, 0.8189]], "relaxed_in": "r²SCAN", "before_relaxation": {"source": "a calculated one from the Alexandria database", "space_group": "C2/m", "cell": {"a": 14.687, "b": 3.888, "c": 7.186, "beta": 116.9}, "sites": [["Zr", "4i", 0.14, 0, 0.0613], ["Cu", "4i", 0.0494, 0, 0.3959], ["Cu", "4i", 0.3079, 0, 0.5296], ["Cu", "4i", 0.3988, 0, 0.3062], ["Ge", "4i", 0.2084, 0, 0.7332], ["Ge", "4i", 0.4779, 0, 0.8172]]}}, "notes_on_the_results": {"notes": ["No lower state came from starting with parallel or opposed spins.", "Its electrons could fill whole bands, but these overlap the next by at least 1.11 eV."]}, "run_times": {"relaxation_and_ground_state": ["The learned potential PET-MAD, first guess at the structure, which DFT may not use (12 atoms): 14 s on 4 vCPUs (AMD EPYC).", "r²SCAN single point, 4 runs (12 atoms): from 13 s (200 k-points, light settings) to 32 s (48 k-points, spin-polarised) on 4 vCPUs, summing to 71 s.", "r²SCAN single point, 9 runs: from 16 s (12 atoms, 200 k-points, spin-polarised, light settings) to 61 s (24 atoms, 120 k-points, spin-polarised, light settings) on 16 vCPUs (Intel Xeon), summing to 5.5 min.", "r²SCAN relaxation (12 atoms, 240 k-points, 5 steps): 43 s on 16 vCPUs (Intel Xeon).", "r²SCAN single point with band energies (12 atoms, 240 k-points, bands at 386 k-points): 25 s on 16 vCPUs (Intel Xeon).", "Together these used 1.9 vCPU-hours."]}}